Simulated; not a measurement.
{"formula": "RbI", "space_group": "Fm-3m", "property": "the optical frequencies, with the atoms that move in each", "method": {"name": "lattice dynamics at Γ, starting from the crystal as relaxed in vdW-DF-cx", "program": "VASP 6.6.1", "run_in": "vdW-DF-cx", "as_run": ["VASP calculated the vibrations at Γ from displacements in vdW-DF-cx, for the relaxed crystal."], "in_general": "The harmonic frequencies at the zone centre of the primitive cell are calculated in the ground state's own method and magnetic order, for a metal or an insulator. They leave out the longitudinal shift, anharmonicity and the rest of the zone, so they can't show that a crystal is stable. Against 15 or more crystals' measurements, r²SCAN's and HSE06's highest frequency was typically 2 or 3% off, more if soft. Our DFT code gives the force constants, or VASP the forces on displaced atoms, from which our own scripts take them. The scripts impose the crystal's symmetry and the acoustic sum rule, and find the modes."}, "notes": ["VASP calculated the vibrations at Γ from displacements in vdW-DF-cx, for the relaxed crystal."], "structure": {"cell": {"a": 7.34}, "sites": [["Rb", "4a", 0, 0, 0], ["I", "4b", 0.5, 0.5, 0.5]], "relaxed_in": "vdW-DF-cx", "starting_structure": "a measured one from the Crystallography Open Database"}, "values": {"lowest_optical_vibration_at_Γ_in_cm⁻¹": 76, "highest_vibration_at_Γ_without_the_longitudinal_shift_in_cm⁻¹": 76}, "notes_on_the_results": {"notes": ["Optical vibrations at Γ in cm⁻¹: 76 (×3). Its kinetic energy is 60% Rb and 40% I. In a polar crystal these are the transverse frequencies.", "Each element's frequency in cm⁻¹, if one of its atoms moved in every primitive cell, all in step, with the other atoms held, as a root mean square over sites and directions: Rb 58 and I 48. The root mean square of all the frequencies at Γ, with the three acoustic ones as zero, is 53 cm⁻¹."]}, "run_times": {"this_calculation": ["VASP, vdW-DF-cx forces in one displaced cell for Γ phonons, 2 runs (2 atoms, 5×5×5 k-mesh): 27 to 36 s each on 16 vCPUs (AMD EPYC)."]}}